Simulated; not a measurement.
{"formula": "Sr3LaMn2W2O12", "space_group": "P1", "property": "electric field gradients and quadrupole couplings", "method": {"name": "r²SCAN+U (U = 1.7 eV on Mn and 3 eV on W)", "program": "dft", "known_error": "In our tests on 74 crystals, none a known magnet or with a U, 83 quadrupole couplings lay typically 10% from the measured ones, but small ones can be far off, and in four salts with nearly degenerate d orbitals Fe's Mössbauer splittings were mostly 1.6 to 3 times too large."}, "notes": ["The gradients are for atoms at rest. Vzz is the tensor's principal value of largest size. A coupling is the size of eQVzz/h, for the isotope's tabulated quadrupole moment Q (Stone, IAEA, INDC(NDS)-0833, 2021). A site's number counts its element's sites in the structure's order.", "Spin–orbit coupling is left out, which can move the gradients at and beside W. In our tests it moved some heavy elements' by next to nothing, and Bi's in Bi₂Se₃ by over half.", "We haven't compared a gradient at W1 and W2 with measurement, so the known error doesn't cover it.", "The gradients are those of the magnetic state, whose order, uneven filling of the orbitals or slight distortion can give a site a gradient or an asymmetry that the structure's symmetry forbids. Where it makes a site's atoms differ, the largest is given. An NQR line leaves out the hyperfine field of that order, which would split it.", "The remaining notes are on the crystal's structure and ground state.", "The gap in r²SCAN+U may be too narrow, but a U on Mo or W can also open a gap in a crystal that is really a metal.", "The magnetic orders were compared without spin–orbit coupling, which is strong on W, and can change which is lowest.", "r²SCAN+U can choose the wrong magnetic order, or give one to a crystal that really has none."], "caution": "Some of these results are doubtful; see the notes after them.", "structure": {"cell": {"a": 5.673, "b": 5.705, "c": 8.063, "alpha": 90.16, "beta": 89.86, "gamma": 90.68}, "sites": [["Sr", "1a", 0, 0, 0], ["Sr", "1a", 0.0194, 0.0764, 0.4974], ["Sr", "1a", 0.5084, 0.5668, 0.4946], ["La", "1a", 0.5083, 0.5009, 0.006], ["Mn", "1a", 0.0082, 0.5382, 0.7461], ["Mn", "1a", 0.5085, 0.0341, 0.2504], ["W", "1a", 0.0109, 0.5376, 0.2497], ["W", "1a", 0.5071, 0.0374, 0.7474], ["O", "1a", 0.0924, 0.5533, 0.0033], ["O", "1a", 0.2006, 0.8121, 0.2829], ["O", "1a", 0.2348, 0.8446, 0.7152], ["O", "1a", 0.2915, 0.3341, 0.2784], ["O", "1a", 0.3196, 0.3123, 0.7162], ["O", "1a", 0.4392, 0.0584, 0.9839], ["O", "1a", 0.5809, 0.0219, 0.5167], ["O", "1a", 0.6951, 0.7625, 0.7918], ["O", "1a", 0.7208, 0.7372, 0.2055], ["O", "1a", 0.7765, 0.2385, 0.7888], ["O", "1a", 0.8055, 0.2738, 0.204], ["O", "1a", 0.9426, 0.5202, 0.4909]], "relaxed_in": "r²SCAN+U (U = 1.7 eV on Mn and 3 eV on W)", "starting_structure": "a calculated one from the Materials Project"}, "values": {"sites": {"Sr1": {"Vzz_1e21_V_per_m2": -4.45, "asymmetry": 0.37, "isotope": "87Sr", "quadrupole_coupling_size_MHz": 32.8, "highest_NQR_line_MHz": 5.41}, "Sr2": {"Vzz_1e21_V_per_m2": -4.55, "asymmetry": 0.31, "isotope": "87Sr", "quadrupole_coupling_size_MHz": 33.5, "highest_NQR_line_MHz": 5.54}, "Sr3": {"Vzz_1e21_V_per_m2": -4.83, "asymmetry": 0.85, "isotope": "87Sr", "quadrupole_coupling_size_MHz": 35.6, "highest_NQR_line_MHz": 5.58}, "La": {"Vzz_1e21_V_per_m2": -11.4, "asymmetry": 0.68, "isotope": "139La", "quadrupole_coupling_size_MHz": 57.0, "highest_NQR_line_MHz": 11.6}, "Mn1": {"Vzz_1e21_V_per_m2": -3.59, "asymmetry": 0.57, "Vzz_axis": "towards a neighbouring O", "isotope": "55Mn", "quadrupole_coupling_size_MHz": 28.7, "highest_NQR_line_MHz": 8.14}, "Mn2": {"Vzz_1e21_V_per_m2": -2.57, "asymmetry": 0.38, "Vzz_axis": "towards a neighbouring O", "isotope": "55Mn", "quadrupole_coupling_size_MHz": 20.5, "highest_NQR_line_MHz": 5.98}, "W1": {"Vzz_1e21_V_per_m2": 7.6, "asymmetry": 0.98}, "W2": {"Vzz_1e21_V_per_m2": -5.42, "asymmetry": 0.23}, "O1": {"Vzz_1e21_V_per_m2": 3.47, "asymmetry": 0.37, "isotope": "17O", "quadrupole_coupling_size_MHz": 2.15, "highest_NQR_line_MHz": 0.628}, "O2": {"Vzz_1e21_V_per_m2": 1.58, "asymmetry": 0.37, "isotope": "17O", "quadrupole_coupling_size_MHz": 0.979, "highest_NQR_line_MHz": 0.287}, "O3": {"Vzz_1e21_V_per_m2": 1.42, "asymmetry": 0.63, "isotope": "17O", "quadrupole_coupling_size_MHz": 0.879, "highest_NQR_line_MHz": 0.247}, "O4": {"Vzz_1e21_V_per_m2": 3.54, "asymmetry": 0.61, "isotope": "17O", "quadrupole_coupling_size_MHz": 2.19, "highest_NQR_line_MHz": 0.619}, "O5": {"Vzz_1e21_V_per_m2": -1.95, "asymmetry": 0.98, "isotope": "17O", "quadrupole_coupling_size_MHz": 1.21, "highest_NQR_line_MHz": 0.32}, "O6": {"Vzz_1e21_V_per_m2": -2.08, "asymmetry": 0.98, "isotope": "17O", "quadrupole_coupling_size_MHz": 1.29, "highest_NQR_line_MHz": 0.341}, "O7": {"Vzz_1e21_V_per_m2": 1.94, "asymmetry": 0.33, "isotope": "17O", "quadrupole_coupling_size_MHz": 1.2, "highest_NQR_line_MHz": 0.352}, "O8": {"Vzz_1e21_V_per_m2": 2.0, "asymmetry": 0.14, "isotope": "17O", "quadrupole_coupling_size_MHz": 1.24, "highest_NQR_line_MHz": 0.37}, "O9": {"Vzz_1e21_V_per_m2": 3.56, "asymmetry": 0.33, "isotope": "17O", "quadrupole_coupling_size_MHz": 2.21, "highest_NQR_line_MHz": 0.648}, "O10": {"Vzz_1e21_V_per_m2": -2.05, "asymmetry": 0.6, "isotope": "17O", "quadrupole_coupling_size_MHz": 1.27, "highest_NQR_line_MHz": 0.359}, "O11": {"Vzz_1e21_V_per_m2": -1.77, "asymmetry": 0.44, "isotope": "17O", "quadrupole_coupling_size_MHz": 1.1, "highest_NQR_line_MHz": 0.318}, "O12": {"Vzz_1e21_V_per_m2": 3.85, "asymmetry": 0.68, "isotope": "17O", "quadrupole_coupling_size_MHz": 2.38, "highest_NQR_line_MHz": 0.665}}}, "ground_state": {"method": "r²SCAN+U", "program": "dft", "energy_above_hull_meV_per_atom": 12, "magnetic_order": "antiferromagnetic"}, "notes_on_the_results": {"notes": ["By Löwdin's projections, Mn1's d orbitals hold 5.23 electrons, and dxy + dx²−y² − (dxz + dyz)/2 − dz² is −0.03, with z along the axis of Vzz; Mn2's d orbitals hold 5.23 electrons, and dxy + dx²−y² − (dxz + dyz)/2 − dz² is −0.02, with z along the axis of Vzz. These counts move charge from anions to cations, so they compare only between sites with like neighbours, and to about 0.03 electron. A positive imbalance makes Vzz more positive, but uneven p orbitals, which aren't counted, often outweigh it.", "Where the asymmetry is near 1, Vzz's sign and axis say little.", "The remaining notes are on the crystal's structure and ground state.", "The lowest calculated mixture of competing phases rests on the fitted energy of W, with which that metal's compounds are usually off by 0.1 eV for each of its atoms, and seldom by over 0.3. Alloys and other metal-rich compounds of W are left out in r²SCAN+U, and one of them might lower the mixture.", "The electrons with a U may settle in several states, and this is the lowest that a search found in this cell."]}, "run_times": {"this_property": ["r²SCAN+U single point with electric field gradients (40 atoms, 90 k-points, spin-polarised): 4.7 min on 16 vCPUs (AMD EPYC).", "r²SCAN+U single point (40 atoms, 90 k-points, spin-polarised): 5.3 min on 16 vCPUs (AMD EPYC).", "Together these used 2.7 vCPU-hours."]}}